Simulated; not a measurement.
{"formula": "Sr2Cu2TeSeF2", "space_group": "P4mm", "property": "elastic stiffness", "method": {"name": "r²SCAN, from the stresses under small strains with the atoms relaxed, at 0 K", "program": "dft", "known_error": "In our tests of r²SCAN on semiconductors and insulators without moments, the bulk modulus was typically 6% from the measured one (167 crystals), and the shear modulus 4%, mostly too high (57)."}, "notes": ["The values leave out spin–orbit coupling.", "The remaining notes are on the crystal's structure and ground state.", "r²SCAN puts Cu's and Ag's filled d levels too high, so such a compound's gap is typically 0.6 to 1.1 eV too narrow, and can close.", "With spin–orbit coupling a gap in r²SCAN is usually too narrow, so it needn't be nearer the real one than the gap without."], "caution": "Some of these results are doubtful; see the notes after them.", "values": {"bulk_modulus_GPa": null, "shear_modulus_GPa": null, "young_modulus_GPa": null, "poisson_ratio": null, "elastically_stable": null, "elastic_constants_GPa": null, "density_g_per_cm3": 5.85}, "structure": {"cell": {"a": 4.143, "c": 9.048}, "sites": [["Sr", "1a", 0, 0, 0], ["Sr", "1b", 0.5, 0.5, 0.3057], ["Cu", "2c", 0.5, 0, 0.6789], ["Te", "1a", 0, 0, 0.4965], ["Se", "1b", 0.5, 0.5, 0.8386], ["F", "2c", 0.5, 0, 0.1547]], "relaxed_in": "r²SCAN", "starting_structure": "a calculated one from the Open Quantum Materials Database"}, "ground_state": {"method": "r²SCAN", "program": "dft", "energy_above_hull_meV_per_atom": 31, "magnetic_order": "none"}, "notes_on_the_results": {"notes": ["Two cells with opposite strains lie on average 0.17 meV per atom lower than they would if their stress were linear in the strain, so the stresses give no reliable elastic constants. That happens where the structure is a shallow saddle at 0 K, so that a small strain of either sign tips its atoms off their places.", "A linear fit to the stresses all the same gives, in GPa, C₁₁ = 123, C₁₂ = 25.3, C₁₃ = 46.0, C₃₃ = 76.3, C₄₄ = 3.2, C₆₆ = 19.9 (atoms relaxed under strains of about 1%, x along a and y in the plane of a and b). Hill's mean of those gives a bulk modulus of 61.3 GPa and a shear modulus of 12.8 GPa. These numbers may be far off, and don't count as results."]}, "run_times": {"this_property": ["r²SCAN relaxation in a fixed cell for the elastic constants, 2 runs (8 atoms, 128 k-points, 6 steps): 9 to 21 s each on 16 vCPUs.", "r²SCAN relaxation in a fixed cell for the elastic constants, 3 runs (8 atoms, 128 k-points): from 13 s (2 steps) to 30 s (4 steps) on 4 vCPUs (Intel Xeon), summing to 71 s.", "Together these used 13 vCPU-minutes."]}}